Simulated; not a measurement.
{"formula": "Rh4IrPt5", "space_group": "P-1", "property": "plasma frequency and Fermi velocity", "method": {"name": "r²SCAN", "program": "The DFT code and BoltzTraP2 26.3.1", "known_error": "In our tests on 28 metals, its plasma frequencies missed the measured ones by 13% in the median and were mostly too high, most of all in the magnets Fe and FeSn, at 1.7 and 2.6 times the measured."}, "caution": "Some of these results are doubtful; see the notes after them.", "structure": {"cell": {"a": 4.745, "b": 5.482, "c": 6.124, "alpha": 77.06, "beta": 75.06, "gamma": 73.22}, "sites": [["Rh", "2i", 0.2018, 0.2965, 0.5999], ["Rh", "2i", 0.4027, 0.0965, 0.198], ["Ir", "1a", 0, 0, 0], ["Pt", "1c", 0, 0.5, 0], ["Pt", "2i", 0.2002, 0.8014, 0.6041], ["Pt", "2i", 0.3916, 0.6051, 0.2023]], "relaxed_in": "r²SCAN", "starting_structure": "a calculated one from the Alexandria database"}, "values": {"plasma_frequency_eV": null, "rms_fermi_velocity_1e5_m_per_s": null, "resistivity_times_mean_free_path_1e-16_ohm_m2": null}, "ground_state": {"method": "r²SCAN", "program": "dft", "energy_above_hull_meV_per_atom": 26, "magnetic_order": "none"}, "notes_on_the_results": {"notes": ["The sums over the Fermi surface are at 300 K, without spin–orbit coupling. The plasma frequency is Drude's, unscreened. All electrons are taken to have one mean free path λ, which isn't calculated. Correlations that make electrons heavier are left out. The figures below failed a check, so they are only a guide, and aren't given as values.", "The plasma frequency is 6.63 eV at 13° from b, 5.66 at 16° from the normal to the bc plane and 5.40 at 8° from the normal to the ab plane, with a root mean square of 5.92. The root-mean-square velocity is 3.59 × 10⁵ m/s. On their own k-mesh, these sums have 1.51 states per eV and atom at the Fermi level.", "The resistivity times λ is 4.61 × 10⁻¹⁶ Ω m² at 14° from b, 6.02 at 16° from the normal to the bc plane and 6.41 at 8° from the normal to the ab plane, with a harmonic mean of 5.56.", "These figures aren't quite converged: between the two densest k-meshes that were used, the lowest, the middle and the highest plasma frequency differ by 0.26, 0.32 and 0.28 eV, and their root mean square by 5%.", "These figures fail our check of the slopes at some points, where the interpolated ones are about 8% too shallow."]}, "run_times": {"this_property": ["r²SCAN single point with band energies, 33 runs (10 atoms, 324 k-points): from 21 s (bands at 320 k-points) to 38 s (bands at 948 k-points) on 16 vCPUs, summing to 16 min.", "BoltzTraP2, band interpolation and Boltzmann transport, 3 runs (10 atoms, 14 bands): from 8 s (282 irreducible k-points) to 31 s (1,951 irreducible k-points) on 4 vCPUs (AMD EPYC), summing to 50 s.", "BoltzTraP2, band interpolation and Boltzmann transport, 2 runs (10 atoms, 14 bands): 80 s (5,744 irreducible k-points) and 15 min (16,122 irreducible k-points) on 32 vCPUs (AMD EPYC).", "Together these used 13 vCPU-hours."]}}